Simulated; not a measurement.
{"formula": "Y3Zn4Sn2", "space_group": "C2/m", "property": "Bader charges", "method": {"name": "r²SCAN, with Bader's analysis of the density", "program": "our DFT code", "known_error": "In our tests on over 100 crystals, our DFT code's and VASP's mean charges of an element differed by 0.01 e in the median, and by about 0.3 e at most, in perchlorates, where our DFT code's match a calculation with all the electrons."}, "notes": ["A Bader charge is not an oxidation state: in a salt it's usually smaller, and in an alloy it also counts how the atoms share the space.", "Our own script averages the atoms' charges, and gives any maximum of the density on a bond between two like atoms of a non-metal or metalloid to those atoms.", "Electrons between the atoms, as in an electride, count as an atom's unless the density has a maximum there.", "The values leave out spin–orbit coupling."], "values": {"mean_charges_e": {"Y": 1.62, "Zn": -0.57, "Sn": -1.29}, "mean_basin_volumes_Å3": {"Y": 16.9, "Zn": 20.4, "Sn": 32.8}}, "structure": {"cell": {"a": 11.042, "b": 4.448, "c": 8.557, "beta": 109.63}, "sites": [["Y", "2a", 0, 0, 0], ["Y", "4i", 0.3304, 0, 0.3337], ["Zn", "4i", 0.0156, 0, 0.3628], ["Zn", "4i", 0.2476, 0, 0.9309], ["Sn", "4i", 0.3857, 0, 0.7226]], "relaxed_in": "r²SCAN", "starting_structure": "a calculated one from the Alexandria database"}, "ground_state": {"method": "r²SCAN", "program": "our DFT code", "energy_above_hull_meV_per_atom": 19, "magnetic_order": "none"}, "run_times": {"this_property": ["Our DFT code, r²SCAN single point with Bader charges (9 atoms, 480 k-points): 12 s on 16 vCPUs (AMD EPYC)."]}}